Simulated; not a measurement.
{"property": "cleavage", "host": "CuAu", "host_structure": "L1₀", "plane": "(0 0 1)", "series": ["The cleavage of L1₀ CuAu", "The cleavage of L1₀ crystals on (0 0 1)"], "definition": "The work of separation is the energy to part the crystal at a cut, per unit area, and so is the sum of the two new faces' energies. The rigid one moves the two sides apart with no atom relaxed, and the traction is its slope with the opening. The cut is the one with the lowest relaxed work that was found in the plane's own cell, and the lowest work also counts any wider cell that was searched. Griffith's toughness is the stress intensity at which a sharp mode-I crack on this plane releases the lowest work, by anisotropic elasticity in plane strain. It is given as a range over the directions of the crack's front. It leaves out lattice trapping and plastic flow, so a ductile metal's real toughness is far higher. The z axis is the plane's normal, so a slab's upper face is (0 0 1).", "method": "r²SCAN in VASP 6.6.1 (a patched build), on 10 atoms that are 17.9 Å thick, in a cell of 2.84 × 2.84 Å, with about 12.5 Å of vacuum once they're apart. The learned potential PET-MAD ranked 1 cut of the plane's own cell, and searched the lowest for other forms, in 58 relaxations from shakes and bursts of heat. It searched 2 doubled cells and the 2×2 one likewise, for reconstructions and stepped cuts, in 1338 more. r²SCAN then relaxed the starts that are listed, and every value and structure here is DFT's. No atom was added or removed, and a reconstruction of a longer period would be missed. Proposed forms in which a layer peels off were left out, since in a metastable crystal they begin another phase. So were clean faces on which the search's heat or hard shakes had put an atom on another element's site, or sunk one metal below another, which takes diffusion. The slab's middle, with 2 of its atoms, was held as in the crystal. The rest was relaxed on 98 k-points, and the energy is on 288 k-points, with Methfessel–Paxton smearing of 0.2 eV and, where its faces differ, a dipole correction. A relaxation had that only if the slab has a gap and its two vacuum levels differ by over 1 eV. The closed cell has the same points in the plane, and its cut was opened by lengthening its third vector, with fewer points along that as it opens, which can move the curve's tail by up to 3% of the work. All values are from plane waves to 600 eV and the PAW datasets Cu_GW and Au_sv_GW. Stresses were corrected for the basis's Pulay stress. The clean cells were run without spin. PBEsol, RPBE and r²SCAN+rVV10 repeated the key energies, and the traction at r²SCAN's peak, as single points on its structures, strained to their own lattices, but for r²SCAN+rVV10, which is on r²SCAN's. The other functionals had the starting moments of r²SCAN's magnetic states, and tried no others. Bader's charges are from critic2. Neighbours are listed out to 3.29 Å, or to 1.22 times the nearest one's distance if that is more, and gaps are those on the k-mesh. There is no spin–orbit coupling, zero-point motion or temperature.", "known_errors": "The main method missed its check against published measurements, most of them taken from abstracts or at second hand: Griffith's toughness was off by 64% (1.3 MPa√m) at the median of 12 measured planes of metallic crystals, and too low in 9, as plastic flow adds to the real one, and the order was right in 60% of the pairs whose measurements differ by over 30%. The plane of lowest toughness was one that is seen to cleave most readily in 36 of 47 crystals. In a sample of planes, a finer k-mesh or a thicker slab moved the work by under 1%, but by 3% where a face reconstructs deeply. Single points in a second code, our DFT code, on the same structures gave most works within 2%, and all within about 4%. With dispersion a slab still attracts its images: twice the vacuum raised such functionals' works by up to 0.013 J/m², which is 3% of a layered crystal's. A harder search of the wider cells was then added wherever a wider form competes, except in metallic elements, but such a plane may have a still lower one. The traction is that of the cut of the lowest rigid work, and on the learned potential another cut's peak is over 10% lower in 4% of planes.", "rigid_work_of_separation_J_per_m2": {"r2SCAN": 2.86, "PBEsol": 3.08, "RPBE": 1.97, "r2SCAN+rVV10": 3.49}, "relaxed_work_of_separation_J_per_m2": {"r2SCAN": 2.81, "PBEsol": 3.04, "RPBE": 1.936, "r2SCAN+rVV10": 3.44}, "agreement_on_the_lowest_work": "The methods span 1.5 J/m², or 54% of their mean size.", "peak_traction_GPa": {"r2SCAN": 19.0, "PBEsol": 21.0, "RPBE": 14.6, "r2SCAN+rVV10": 20.9}, "agreement_on_the_traction": "The methods span 6.4 GPa, or 34% of their mean size.", "opening_at_the_peak_r2SCAN_ang": 0.6, "Griffith_toughness_r2SCAN_MPa_sqrt_m": [0.442, 0.508], "stiffness_along_the_normal_r2SCAN_GPa": 162, "cut": {"bonds_broken_in_the_cell": "4 Cu–Au of 2.70 Å", "outermost_atoms": "1 Cu on the upper face and 1 Au on the lower", "gap_between_its_atomic_planes_ang": 1.79, "bonds_broken_per_nm2": 49.4, "rigid_work_per_broken_bond_r2SCAN_eV": 0.36}, "perfect_crystal_r2SCAN": {"space_group": "P4/mmm (123)", "conventional_cell_to_which_the_indices_refer": {"a_ang": 4.023, "c_ang": 3.589}, "atoms": [{"element": "Au", "neighbours_ang": "8 Cu at 2.695, 4 Au at 2.845", "bader_charge_e": -0.35}, {"element": "Cu", "neighbours_ang": "8 Au at 2.695, 4 Cu at 2.845", "bader_charge_e": 0.35}]}, "rigid_opening_r2SCAN": {"columns": ["opening_ang", "energy_J_per_m2", "traction_GPa"], "rows": ["0 | 0.0 | 0.22", "0.15 | 0.078 | 9.56", "0.3 | 0.268 | 15.4", "0.45 | 0.519 | 18.4", "0.6 | 0.801 | 19.0", "0.8 | 1.168 | 17.8", "1.05 | 1.571 | 14.7", "1.4 | 2.005 | 10.6", "1.9 | 2.408 | 6.09", "2.6 | 2.686 | 2.54", "3.6 | 2.818 | 0.65", "apart | 2.86 | –"]}, "starts_on_the_coarser_mesh_r2SCAN": [{"start": "the rigid cut", "work_J_per_m2": 2.81, "ended": "as the one given"}, {"start": "a shake of the best", "work_J_per_m2": 2.81}, {"start": "the potential's lowest", "cells": 4, "work_J_per_m2": 2.8}], "relaxed_slab_r2SCAN": {"work_function_eV": {"upper_face": 4.33, "lower_face": 4.96}, "outermost_atoms_of_the_upper_face": [{"element": "Cu", "depth_ang": 0.0, "moved_outwards_ang": -0.08, "moved_sideways_ang": 0.0, "neighbours_ang": "4 Au at 2.638, 4 Cu at 2.845", "bader_charge_e": 0.19}, {"element": "Au", "depth_ang": 1.71, "moved_outwards_ang": 0.01, "moved_sideways_ang": 0.0, "neighbours_ang": "4 Cu at 2.638, 4 Cu at 2.703, 4 Au at 2.845", "bader_charge_e": -0.36}], "outermost_atoms_of_the_lower_face": [{"element": "Au", "depth_ang": 0.0, "moved_outwards_ang": -0.02, "moved_sideways_ang": 0.0, "neighbours_ang": "4 Cu at 2.667, 4 Au at 2.845", "bader_charge_e": -0.22}, {"element": "Cu", "depth_ang": 1.75, "moved_outwards_ang": 0.02, "moved_sideways_ang": 0.0, "neighbours_ang": "4 Au at 2.667, 4 Au at 2.708, 4 Cu at 2.845", "bader_charge_e": 0.38}], "structure": {"cell_ang": [[2.845, 0.0, 0.0], [0.0, 2.845, 0.0], [0.0, 0.0, 28.6]], "atoms_ang": ["Au -1.422 -1.422 6.269", "Cu 0.000 0.000 8.019", "Au -1.422 -1.422 9.832", "Cu 0.000 0.000 11.635", "Au -1.422 -1.422 13.427", "Cu 0.000 0.000 15.222", "Au -1.422 -1.422 17.012", "Cu 0.000 0.000 18.806", "Au -1.422 -1.422 20.611", "Cu 0.000 0.000 22.319"]}}, "run_times": ["r²SCAN relaxation of the crystal, in VASP (2 atoms): 248 s on 16 vCPUs (AMD EPYC).", "a search of cuts and their faces on the learned potential PET-MAD (10 atoms): 104 s on 16 vCPUs (Intel Xeon).", "r²SCAN relaxation of a slab, in VASP (10 atoms): 265 s on 16 vCPUs (AMD EPYC).", "r²SCAN relaxation of a slab, from a shake, in VASP (10 atoms): 490 s on 16 vCPUs (AMD EPYC).", "r²SCAN single point of the closed cell, in VASP (10 atoms): 247 s on 16 vCPUs (AMD EPYC).", "r²SCAN single point of a slab, in VASP, 2 runs (10 atoms): 343 to 348 s each on 16 vCPUs (AMD EPYC).", "r²SCAN single point of a partly opened cut, in VASP, 10 runs (10 atoms): 242 to 450 s each on 16 vCPUs (AMD EPYC, Intel Xeon).", "PBEsol relaxation of the crystal, in VASP (2 atoms): 95 s on 16 vCPUs (AMD EPYC).", "PBEsol single point of the closed cell, in VASP (10 atoms): 172 s on 16 vCPUs (Intel Xeon).", "PBEsol single point of a slab, in VASP, 2 runs (10 atoms): 130 to 140 s each on 16 vCPUs (AMD EPYC).", "PBEsol single point of a partly opened cut, in VASP (10 atoms): 167 s on 16 vCPUs (AMD EPYC).", "RPBE relaxation of the crystal, in VASP (2 atoms): 138 s on 16 vCPUs (AMD EPYC).", "RPBE single point of the closed cell, in VASP (10 atoms): 132 s on 16 vCPUs (Intel Xeon).", "RPBE single point of a slab, in VASP, 2 runs (10 atoms): 134 to 240 s each on 16 vCPUs (AMD EPYC, Intel Xeon).", "RPBE single point of a partly opened cut, in VASP (10 atoms): 159 s on 16 vCPUs (AMD EPYC).", "r²SCAN+rVV10 single point of the closed cell, in VASP (10 atoms): 368 s on 16 vCPUs (AMD EPYC).", "r²SCAN+rVV10 single point of a slab, in VASP, 2 runs (10 atoms): 239 to 384 s each on 16 vCPUs (AMD EPYC).", "r²SCAN+rVV10 single point of a partly opened cut, in VASP (10 atoms): 246 s on 16 vCPUs (AMD EPYC).", "a search of faces in a wider cell on the learned potential PET-MAD, 9 runs (20 to 40 atoms): 246 to 2,979 s each on 16 vCPUs (AMD EPYC, Intel Xeon).", "r²SCAN relaxation of a slab, in VASP, 2 runs (40 atoms): 3,781 to 3,855 s each on 32 vCPUs (Intel Xeon).", "r²SCAN phonons and stiffness of the unstrained crystal, in VASP (32 atoms): 3,026 s on 32 vCPUs (Intel Xeon)."]}